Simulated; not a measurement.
{"formula": "ThS3", "space_group": "P2_1/m", "property": "one free layer's structure and bands, and the energy to peel it off the crystal", "method": {"name": "r²SCAN+rVV10, with HSE06 for the gap that is marked so", "program": "dft", "known_error": "In our tests its exfoliation energies lay within the wide scatter of measurements for three crystals and 35% under the one measurement for a fourth, the gaps of 11 monolayers were on average a fifth narrower than tunnelling spectra give on a substrate (which itself narrows them), and the ionisation energies of three dichalcogenides were within 0.15 eV of the usual values on a substrate, so that with the narrow gaps their affinities came out 0.4 to 0.6 eV too large, while wide-gap BN's ionisation energy was 1.5 eV too small. Those tests were all without HSE06."}, "notes": ["X lies along the layer's a, and Y along its b.", "The layer's other figures leave out spin–orbit coupling.", "The shortest contact between the crystal's layers is S–S.", "The layer was relaxed with about 14 Å of vacuum between its images, keeping its symmetry, and wasn't tested for distortions or unstable vibrations. Its cell is converged to about 0.3% by its stress, with any steps made between relaxations in fixed cells.", "The space group and the ground state are the bulk crystal's, as are the sizes of the errors in the later notes, though their warnings about the method hold for the layer too.", "The remaining notes are on the crystal's structure and ground state.", "The gap in r²SCAN+rVV10 is typically 20 to 30% too narrow, by our tests."], "caution": "Some of these results are doubtful; see the notes after them.", "structure": {"free_layer": {"layer_group_in_its_standard_setting": "pmmn", "cell": {"a": 4.137, "b": 5.476, "gamma": 90.0}, "columns": ["element", "x", "y", "height_Å"], "atoms": [["Th", 0.75, 0.25, -1.454], ["Th", 0.25, 0.75, 1.454], ["S", 0.25, 0.0587, -3.086], ["S", 0.25, 0.4413, -3.086], ["S", 0.75, 0.75, -0.525], ["S", 0.25, 0.25, 0.525], ["S", 0.75, 0.5587, 3.086], ["S", 0.75, 0.9413, 3.086]], "relaxed_in": "r²SCAN+rVV10"}, "bulk_crystal": {"cell": {"a": 5.464, "b": 4.161, "c": 9.08, "beta": 97.36}, "sites": [["Th", "2e", 0.2154, 0.25, 0.3388], ["S", "2e", 0.0204, 0.25, 0.8372], ["S", "2e", 0.6392, 0.25, 0.8446], ["S", "2e", 0.7369, 0.25, 0.442]], "relaxed_in": "r²SCAN+rVV10", "starting_structure": "a calculated one from the Alexandria database"}}, "values": {"exfoliation_energy_meV_per_Å2": 17.8, "exfoliation_energy_meV_per_atom": 51, "layer_band_gap_eV": 2.38, "layer_gap_is_direct": false, "layer_least_direct_gap_eV": 2.5, "layer_valence_top_at": "a point 0.3 of the way from Γ to X", "layer_conduction_bottom_at": "a point near Y", "layer_band_gap_hse06_eV": 2.98, "layer_band_gap_with_spin_orbit_eV": 2.38, "layer_ionisation_energy_eV": 6.44, "layer_electron_affinity_eV": 4.06, "layer_magnetic_order": "none", "layer_thickness_between_outermost_nuclei_Å": 6.17, "layer_strain_when_freed_percent": {"least": -0.6, "greatest": 0.2}, "layer_spacing_in_the_crystal_Å": 9.01, "shortest_contact_between_layers_Å": 3.65}, "ground_state": {"method": "r²SCAN+rVV10", "program": "dft", "energy_above_hull_meV_per_atom": 42, "magnetic_order": "none"}, "notes_on_the_results": {"notes": ["Where the edges lie is less sure than the gap, since other valleys may come close.", "In HSE06, by the DFT code, at the same positions and without spin–orbit coupling, the layer's gap is 2.98 eV, direct or nearly so. The crystal's gap in HSE06 is 2.84 eV.", "In the DFT code's r²SCAN+rVV10, the layer's gap is 2.38 eV with spin–orbit coupling and 2.38 eV without."]}, "run_times": {"this_property": ["r²SCAN+rVV10 single point, 9 runs (8 atoms): from 7 s (30 k-points, cell with vacuum) to 12 s (90 k-points) on 4 vCPUs (Intel Xeon), summing to 94 s.", "r²SCAN+rVV10 relaxation in a fixed cell, 4 runs (8 atoms, 30 k-points, cell with vacuum): from 6 s (5 steps) to 12 s (4 steps) on 16 vCPUs, summing to 31 s.", "r²SCAN+rVV10 single point with band energies, 3 runs (8 atoms, cell with vacuum): from 6 s (30 k-points, bands at 53 k-points) to 10 s (24 k-points, bands at 53 k-points) on 16 vCPUs, summing to 24 s.", "r²SCAN+rVV10 single point with band energies, 7 runs (8 atoms, cell with vacuum): from 13 s (30 k-points, bands at 6 k-points) to 25 s (24 k-points, bands at 38 k-points) on 4 vCPUs (Intel Xeon), summing to 2.0 min.", "HSE06 single point with band energies (8 atoms, 30 k-points, bands at 4 k-points): 15 s on 32 vCPUs (AMD EPYC).", "HSE06 single point with band energies (8 atoms, 50 k-points, bands at 6 k-points): 9 s on 16 vCPUs (AMD EPYC).", "r²SCAN+rVV10+SOC single point with band energies (8 atoms, 18 k-points, bands at 16 k-points, cell with vacuum): 7 s on 16 vCPUs (AMD EPYC).", "Together these used 41 vCPU-minutes."]}}